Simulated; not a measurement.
{"conductor": "W (bcc)", "boundary": "Σ5 (210)[001] symmetric tilt boundary", "disorientation_deg": 36.9, "guest": "Ta", "series": ["The resistance that guests add to the Σ5 (210)[001] symmetric tilt boundary of W (bcc)", "The resistance that Ta adds to conductors' grain boundaries"], "method": "Landauer transmission at zero bias between two semi-infinite perfect crystals, from plane-wave PAW DFT in our DFT code, in r²SCAN, PBEsol, LAK (the meta-GGA of Lebeda, Aschebrock and Kümmel) and PBEsol+SOC (with spin–orbit coupling), all on one structure. The junction's potential comes from a slab of 277 atoms, with about 15 Å or more of each crystal, k-points that span 38 Å or more, a Gaussian smearing of 0.1 eV and no search for lower electronic states. Each crystal's potential comes from a bulk run of its own. The plane waves fade out smoothly around 330 eV in r²SCAN, 330 eV in PBEsol, 570 eV in LAK and 330 eV in PBEsol+SOC. The conductance per area, G, is averaged over the electrons' energies at 300 K, with the atoms at rest, and is summed over 477 inequivalent k-points in r²SCAN, which the program refined. With G₁ and G₂ the perfect crystals' ballistic conductances, the specific resistance is 1/G − (1/G₁ + 1/G₂)/2, a formula that takes the arriving electrons' directions to be randomised. 1 fΩ m² is 10⁻¹⁵ Ω m². Those sizes and methods are of the cell with 1.11 guests per nm². The clean boundary has the same cutoffs, in its own repeat.", "structure_found_by": "The clean boundary is flat, ordered and at 0 K. 7,752 trials on interatomic potentials, ranked by the learned potential PET-MAD, proposed its forms. r²SCAN relaxed the best in a periodic bicrystal, whose boundaries are about 13 Å apart, and this is the lowest that ended soundly, or the simplest that ties with it. It was then set between two perfect crystals at r²SCAN's lattice, which were held at the offset of that bicrystal's grains, and r²SCAN relaxed the 20 Å between them again, in a slab with about 7 Å or more of each. At 1.11 guests per nm², a learned potential proposed the guest's sites, r²SCAN relaxed 7 of them, and the lowest sound one was taken. Every cell was relaxed as a bicrystal with guests at one of its two boundaries, whose grains could part and slide, and then between perfect crystals as the clean one was. The guests are an ordered array, and not a random one. The dilute guest had no moment over 0.1 μB, so no cell has spin.", "tests": "On 15 ordered grain boundaries in 11 conductors, 25 Å of each crystal in the slab changed the resistance by at most 0.5%. Relaxing a region about 10 Å thicker around each of those boundaries changed its resistance by at most 2%. As a second code, SIESTA with TBtrans repeated 200 of our smaller ordered boundaries in PBEsol, on the same structures and by the same formula. Of those, 95 had a guest, and 183 were drawn at random. It gave no result on 2 more. Our DFT code's whole resistance differed from SIESTA's by a median 1.3%, and by at most 20%. In seven null tests, in which the guest was the host's own atom in a shaken supercell, the resistance came within 1.5% of the clean boundary's, and our margin for a real change is twice that. Without the refined run, what the guests add in the main method moved by a median 0.2% of the clean boundary's resistance, and by at most 3%, in 51 cells of 19 cases. A null test at copper's coherent twin was then 3.6% off, so without that run the margin is 7% at a boundary that reflects under a tenth.", "lab_check": "We found no usable measurement of what a known amount of an impurity adds to a boundary's resistance. On elemental metals' clean boundaries this method missed its lab check, as in earlier studies, since real polycrystals resisted up to several times as much.", "the_dilute_site": {"about": "In r²SCAN, PBEsol and RPBE, on r²SCAN's structures, scaled to each method's lattice, at a fixed length and at 0 K. A negative energy favours the boundary over the guest's lowest site in the bulk. In 20 tests, twice the area moved such an energy by about 0.04 eV on average (3 to 6% of the mean size), and by 0.2 eV at most. The lab check above isn't of these energies.", "sort": "in place of W", "distance_from_the_boundary's_plane_A": 1.37, "segregation_energy_eV": {"r²SCAN": -0.34, "PBEsol": -0.28, "RPBE": -0.3}}, "by_coverage": [{"guests_per_nm2": 1.11, "guests'_spacing_along_their_rows_and_between_those_A": [7.1, 12.7], "doubts": ["Some of these results are doubtful; see the notes after them."], "results": {"r²SCAN": {"specific_resistance_fOhm_m2": 1.4, "conductance_per_fOhm_m2": 0.3887, "perfect_crystal's_ballistic_conductance_per_fOhm_m2": 0.852, "percent_of_channels_reflected": 54.4, "program's_estimate_of_the_k_sum's_error_in_the_conductance_percent": 0.8}, "PBEsol": {"specific_resistance_fOhm_m2": 1.31, "conductance_per_fOhm_m2": 0.4193, "perfect_crystal's_ballistic_conductance_per_fOhm_m2": 0.935, "percent_of_channels_reflected": 55.1, "program's_estimate_of_the_k_sum's_error_in_the_conductance_percent": 0.8}, "LAK": {"specific_resistance_fOhm_m2": 1.59, "conductance_per_fOhm_m2": 0.3408, "perfect_crystal's_ballistic_conductance_per_fOhm_m2": 0.747, "percent_of_channels_reflected": 54.4, "program's_estimate_of_the_k_sum's_error_in_the_conductance_percent": 0.8}, "PBEsol+SOC": {"specific_resistance_fOhm_m2": 1.59, "conductance_per_fOhm_m2": 0.3506, "perfect_crystal's_ballistic_conductance_per_fOhm_m2": 0.791, "percent_of_channels_reflected": 55.7, "program's_estimate_of_the_k_sum's_error_in_the_conductance_percent": 0.9}}, "clean_boundary's_specific_resistance_fOhm_m2": {"r²SCAN": 1.41, "PBEsol": 1.33, "LAK": 1.59, "PBEsol+SOC": 1.59}, "added_resistance_fOhm_m2": {"r²SCAN": -0.02, "PBEsol": -0.02, "LAK": 0.0, "PBEsol+SOC": 0.0}, "added_as_percent_of_the_clean": {"r²SCAN": -1, "PBEsol": -1, "LAK": 0, "PBEsol+SOC": 0}, "agreement": "The change is within our margin of 3% in every method.", "in_r²SCAN": {"guest's_neighbours_within_1.25_times_its_shortest_bonds_A": {"W": [2.78, 2.83, 2.85, 2.87, 2.93, 2.98, 3.06, 3.12, 3.17, 3.25, 3.31, 3.32, 3.35, 3.36, 3.39]}, "widening_over_the_clean_boundary_A": 0.01, "grains'_slide_from_the_start_A": 0.0, "largest_change_in_a_distance_under_3.5_A_from_the_start_A": 0.02, "guest's_Bader_charge_e": 0.89}, "notes_on_the_results": {"doubts": ["In r²SCAN and PBEsol and LAK and PBEsol+SOC this cell or the clean one lacks the second, refined self-consistent run, so their difference is less sure.", "In the transmission's longer slab r²SCAN leaves a force of 0.14 eV/Å on a relaxed atom."]}}], "the_boundary": {"about": "In r²SCAN, for the clean boundary in the periodic bicrystal. A bond joins atoms within 3.83 Å. An atom is disturbed if its neighbours lie, as a root mean square, over a tenth of the shortest bond from their places in either grain.", "lattice_constants_A": [3.169, 3.169, 3.169], "energy_J_m2": 2.856, "excess_volume_A3_per_A2": 0.3, "repeat's_area_A2": 89.8, "the_boundary's_plane_is": "no mirror or glide plane", "disturbed_atoms_per_nm2": 36.7, "net_bonds_missing_per_nm2": 4.5, "shortest_distances_A": {"bicrystal": {"W–W": 2.52}, "bulk": {"W–W": 2.74}}}, "structure_at_1.11_guests_per_nm2": {"guest's_place_among_the_atoms_between_counted_from_0": 47, "repeat_in_the_plane_A": [[12.676, 0.0, 0.0], [0.0, 7.0861, 0.0]], "lower_crystal": {"fills_the_heights_below_A": 3.428, "vectors_A": [[3.169, 0.0, 0.0], [0.0, 7.0861, 0.0], [-1.5845, 2.1258, 0.7086]], "atoms_A": [["W", 2.399, 7.088, 6.617]]}, "atoms_between_A": [["W", 8.74, 5.673, 3.776], ["W", 11.907, 5.673, 3.781], ["W", 2.395, 5.672, 3.778], ["W", 5.566, 5.673, 3.773], ["W", 7.154, 0.712, 4.489], ["W", 10.326, 0.712, 4.496], ["W", 0.812, 0.712, 4.498], ["W", 3.978, 0.712, 4.492], ["W", 5.565, 2.832, 5.19], ["W", 8.741, 2.832, 5.194], ["W", 11.908, 2.832, 5.208], ["W", 2.394, 2.831, 5.203], ["W", 3.976, 4.962, 5.904], ["W", 7.154, 4.964, 5.898], ["W", 10.327, 4.962, 5.908], ["W", 0.812, 4.961, 5.912], ["W", 5.563, 0.006, 6.603], ["W", 8.746, 0.006, 6.611], ["W", 2.388, 0.001, 6.624], ["W", 11.911, -0.001, 6.637], ["W", 7.154, 2.121, 7.324], ["W", 3.977, 2.119, 7.337], ["W", 10.328, 2.121, 7.346], ["W", 0.811, 2.122, 7.348], ["W", 5.566, 4.246, 7.983], ["W", 8.739, 4.248, 7.996], ["W", 2.395, 4.248, 8.021], ["W", 11.909, 4.247, 8.037], ["W", 7.153, 6.395, 8.71], ["W", 3.974, 6.39, 8.728], ["W", 10.331, 6.388, 8.746], ["W", 0.812, 6.387, 8.777], ["W", 5.568, 1.412, 9.455], ["W", 8.734, 1.408, 9.467], ["W", 2.401, 1.403, 9.482], ["W", 11.901, 1.395, 9.51], ["W", 7.14, 3.559, 10.102], ["W", 4.003, 3.547, 10.115], ["W", 10.301, 3.545, 10.125], ["W", 0.82, 3.536, 10.142], ["W", 5.57, 5.706, 10.717], ["W", 8.72, 5.694, 10.748], ["W", 2.465, 5.663, 10.843], ["W", 11.871, 5.633, 10.922], ["W", 7.167, 0.729, 11.687], ["W", 3.961, 0.699, 11.725], ["W", 10.345, 0.671, 11.764], ["Ta", 0.791, 0.618, 11.861], ["W", 5.571, 2.879, 12.177], ["W", 8.7, 2.919, 12.184], ["W", 2.431, 2.924, 12.192], ["W", 11.864, 2.971, 12.211], ["W", 7.021, 5.333, 12.92], ["W", 4.455, 5.344, 13.106], ["W", 9.521, 5.447, 13.229], ["W", 1.936, 5.316, 13.399], ["W", 12.021, 5.334, 13.549], ["W", 7.129, 2.954, 14.277], ["W", 3.928, 2.912, 14.297], ["W", 10.304, 2.925, 14.299], ["W", 0.768, 2.876, 14.3], ["W", 5.547, 0.626, 14.676], ["W", 8.657, 0.664, 14.706], ["W", 2.383, 0.707, 14.764], ["W", 11.834, 0.732, 14.794], ["W", 7.109, 5.647, 15.539], ["W", 3.89, 5.681, 15.642], ["W", 10.285, 5.696, 15.721], ["W", 0.767, 5.715, 15.763], ["W", 5.514, 3.542, 16.341], ["W", 8.702, 3.546, 16.351], ["W", 2.337, 3.551, 16.363], ["W", 11.872, 3.562, 16.374], ["W", 7.101, 1.39, 16.957], ["W", 3.939, 1.401, 16.991], ["W", 10.271, 1.412, 17.009], ["W", 0.769, 1.418, 17.024], ["W", 5.524, 6.385, 17.709], ["W", 8.677, 6.39, 17.727], ["W", 2.361, 6.393, 17.75], ["W", 11.856, 6.397, 17.763], ["W", 7.102, 4.247, 18.439], ["W", 3.937, 4.249, 18.456], ["W", 10.27, 4.25, 18.476], ["W", 0.768, 4.248, 18.493], ["W", 5.523, 2.121, 19.126], ["W", 8.683, 2.123, 19.132], ["W", 2.356, 2.122, 19.143], ["W", 11.856, 2.123, 19.151], ["W", 7.1, 0.002, 19.838], ["W", 3.946, 0.004, 19.852], ["W", 10.263, 0.008, 19.863], ["W", 0.77, 0.009, 19.873], ["W", 5.523, 4.963, 20.565], ["W", 2.357, 4.965, 20.573], ["W", 11.855, 4.966, 20.577], ["W", 8.684, 4.964, 20.568], ["W", 7.103, 2.834, 21.269], ["W", 3.94, 2.833, 21.274], ["W", 0.768, 2.834, 21.287], ["W", 10.268, 2.834, 21.28], ["W", 8.684, 0.714, 21.981], ["W", 5.522, 0.714, 21.979], ["W", 2.355, 0.714, 21.986], ["W", 11.855, 0.714, 21.988], ["W", 10.269, 5.675, 22.7], ["W", 7.103, 5.675, 22.695], ["W", 3.939, 5.675, 22.698], ["W", 0.767, 5.675, 22.703]], "upper_crystal": {"fills_the_heights_above_A": 23.049, "vectors_A": [[-3.169, 0.0, 0.0], [0.0, -7.0861, 0.0], [1.5845, -2.1258, 0.7086]], "atoms_A": [["W", 3.935, 7.09, 19.86]]}}, "run_times": ["r²SCAN relaxation between two leads, in our DFT code (189 atoms): 26 s on one H200.", "r²SCAN relaxation of a bicrystal and its third vector, in our DFT code (146 atoms): 15 s on one H100.", "r²SCAN relaxation of a bicrystal and its third vector, in our DFT code (146 atoms): 124 s on 32 vCPUs (Intel Xeon).", "r²SCAN relaxation between two leads, in our DFT code (189 atoms): 22 s on one H100.", "r²SCAN transmission in our DFT code (277 atoms): 560 s on one H100.", "PBEsol transmission in our DFT code, 2 runs (277 atoms): 9,085 to 10,250 s each on 32 vCPUs (AMD EPYC).", "LAK transmission in our DFT code, 2 runs (277 atoms): 848 to 870 s each on one H100.", "PBEsol+SOC transmission in our DFT code, 2 runs (277 atoms): 3,503 to 5,685 s each on one H100.", "r²SCAN transmission in our DFT code (277 atoms): 18,783 s on 32 vCPUs (Intel Xeon)."]}